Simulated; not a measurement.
{"formula": "LiAg2IBr6", "space_group": "P1", "property": "band gap", "method": {"name": "HSE06, without phonons or spin–orbit coupling, but for the values that name the coupling", "program": "dft", "known_error": "In our tests on 80 compounds of Cu or Ag, HSE06 missed the measured gap by 0.35 eV on average, and was usually too narrow."}, "notes": ["HSE06's band edges were sought on its k-mesh, at points where the ground state's bands lie at or near their edges, and where its own levels pointed to a narrower gap. So a place that symmetry doesn't fix is usually taken from those bands, and is only rough.", "The change that spin–orbit coupling makes to the gap is from HSE06 made self-consistent with it.", "Coordinates of k are in the reciprocal axes of the conventional cell."], "caution": "The crystal's structure or ground state is in some doubt; see the notes after the results.", "structure": {"cell": {"a": 7.582, "b": 7.162, "c": 6.578, "alpha": 93.26, "beta": 65.14, "gamma": 66.78}, "sites": [["Li", "1a", 0, 0, 0], ["Ag", "1a", 0.4192, 0.3843, 0.8397], ["Ag", "1a", 0.4053, 0.9368, 0.3038], ["I", "1a", 0.9909, 0.507, 0.5078], ["Br", "1a", 0.1859, 0.2301, 0.745], ["Br", "1a", 0.1911, 0.7218, 0.5732], ["Br", "1a", 0.3772, 0.7672, -0.0454], ["Br", "1a", 0.6077, 0.1512, 0.0647], ["Br", "1a", 0.8026, 0.7606, 0.2958], ["Br", "1a", 0.8329, 0.2433, 0.4406]], "relaxed_in": "r²SCAN+rVV10", "starting_structure": "a calculated one from the Alexandria database"}, "values": {"band_gap_eV": 1.4, "gap_type": "indirect, but nearly direct", "valence_top_at": "zone-boundary point k = (0.5, 0, 0)", "conduction_bottom_at": "near k = (0.47, 0.3, 0.41)", "least_direct_gap_eV": 1.43, "least_direct_gap_at": "near k = (0.44, 0.09, 0.17)", "band_gap_with_spin_orbit_eV": 1.32, "gap_type_with_spin_orbit": "direct, or nearly so", "least_direct_gap_with_spin_orbit_eV": 1.32}, "ground_state": {"method": "r²SCAN+rVV10", "program": "dft", "energy_above_hull_meV_per_atom": 66, "band_gap_eV": 0.84, "band_gap_with_spin_orbit_eV": 0.78, "magnetic_order": "none"}, "notes_on_the_results": {"notes": ["The remaining notes are on the crystal's structure and ground state.", "The crystal's relaxation moved far from the starting structure."]}, "run_times": {"this_property": ["HSE06 single point with band energies (10 atoms, 4×4×4 k-mesh, bands at 5 k-points): 38 s on 32 vCPUs (Intel Xeon).", "HSE06 single point with band energies (10 atoms, 18 k-points, bands at 4 k-points): 28 s on 16 vCPUs (Intel Xeon).", "HSE06+SOC single point with band energies (10 atoms, 18 k-points, bands at 4 k-points): 4.4 min on 16 vCPUs (Intel Xeon).", "Together these used 98 vCPU-minutes."]}}